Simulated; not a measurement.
{"step": "C2H2* → 2 CH*", "face": "CoAl(110)", "about": "Part of a network of reactions for the thermal atomic layer deposition of CoAl on itself. The slab was cut from the crystal at rev-vdW-DF2's lattice (a = 2.839 Å), and is 6.2 Å thick, with its lowest 50% of atoms held and Al and Co outermost. It's the face that NiAl and RhAl have lowest in rev-vdW-DF2, and its surface energy is 5% above that of CoAl's own lowest, (210), at the middle of the film's range of chemical potentials. In rev-vdW-DF2's tests of this slab with Cl, CO and an adatom, a finer k-mesh than the energies' moved an energy of adsorption by up to 0.02 eV (0.8%), a wider cell (where the site was the same) by 0.006 eV (0.3%), and more held layers by 0.04 eV (1.9%), where the percentages are of those energies' mean size. The clean slab has no moment in rev-vdW-DF2, but r²SCAN+rVV10 has a magnetic state that is 41 meV an atom lower, which isn't used.", "method": "Plane-wave PAW DFT in our DFT code. rev-vdW-DF2 made the structures and vibrations, from starts that learned potentials proposed, and r²SCAN+rVV10, optB88-vdW and RPBE are single points on those structures. optB88-vdW is close kin to rev-vdW-DF2, so their agreement shows little, and RPBE has no dispersion, so it binds large fragments too weakly. A star marks what is adsorbed. Each fragment is alone in its cell on a clean face, where a film that grows is crowded and rough. Energies are electronic, with no zero-point energy unless they say so. The slab is Al32Co32, with its lowest 32 atoms held, in a cell of 0.91 nm² by 22.5 Å, with a dipole correction. Its k-mesh is 2×2 shifted for structures and 3×3 shifted for energies, which are extrapolated from a Gaussian smearing of 0.2 eV. Each energy had a search for lower electronic states. rev-vdW-DF2's also tested for a magnet, and the other methods have spin only where it found one. Wavenumbers are with the slab held still, so by the reduced mass the stretch of a bond to one of its atoms is too low, by up to about half where that atom is much the lighter. Reactants and products are each at their lowest found, and apart, from runs that aren't among those timed here. Free molecules and solids were relaxed in rev-vdW-DF2 too, in cells and meshes of their own, and each method has one cutoff for them and the slab. Atoms count as bonded within 1.22 times the sum of their covalent radii plus 0.1 Å, and hollows of different stacking aren't told apart.", "search": "The learned potential PET-MAD began 18 scans and 40 guesses with the bonds half made, and refined the lowest, which it also tried at 24 other places. Another learned potential climbed from 32 copies of the lowest tops. DFT tried 1 of the lowest paths, and a lower one may exist. Moves between sites and conformers are taken to be faster than the step. One calculator jumped between all these structures, which is the likely cause of any warning on its trajectory's energy.", "known_errors": ["Against 15 barriers of small molecules on Ru, Rh, Ir and NiAl, derived from measurements (three are those of functionals that match molecular beams, one of them RPBE), the mean absolute error was 0.41 eV (46% of the mean size) in rev-vdW-DF2, 0.50 (55%) in r²SCAN+rVV10, 0.35 (39%) in optB88-vdW and 0.16 (18%) in RPBE. On average rev-vdW-DF2 put the 7 from the gas 0.56 eV (77%) too low, the 5 splittings on the surface 0.29 eV (31%) too low and the 3 recombinations 0.28 eV (22%) too high. In rev-vdW-DF2, 29 differences between them of over 0.2 eV (0.87 on average) were 58% off, and 86% had the right sign. So rev-vdW-DF2 missed our pass mark (0.2 eV and 25%, with differences under 50% off and 85% right in sign). RPBE met it. Trends between faces are barely tested. No measured case had a halogen, a precursor or a large ligand, or was on Mo or a silicide.", "A random 162 steps were searched again on PET-MAD alone, about three times as hard and from another seed. In rev-vdW-DF2 its top was over 0.1 eV lower (about 14% of a typical barrier) in 24, and that much higher in 11. Only 10 of the lower ones were converged saddles that lead to the products, and those were at most 0.5 eV lower.", "As a test of the program alone, VASP made r²SCAN+rVV10 single points on the same structures for 1099 steps of smaller fragments without spin. Its barriers differed from our DFT code's by a mean 0.004 eV (0.6% of their mean size), and by at most 0.03."], "outcome": "The top is a saddle that was converged on DFT's forces, with a negative curvature along its mode. DFT relaxations from its two sides gave the structures before and after it. Those could stop at 0.05 eV/Å, so either may be a shelf and no true minimum.", "top_above_the_reactants_eV": {"rev-vdW-DF2": 1.62, "r²SCAN+rVV10": 1.71, "optB88-vdW": 1.58, "RPBE": 1.63, "range": "0.13 eV, 8% of their mean size (0.13 eV without RPBE)"}, "top_above_the_free_molecule_eV": {"rev-vdW-DF2": -1.44, "r²SCAN+rVV10": -1.77, "optB88-vdW": -1.32, "RPBE": -0.68, "range": "1.09 eV, 84% of their mean size (0.45 eV without RPBE)", "signs": "agree"}, "reaction_energy_eV": {"rev-vdW-DF2": 0.31, "r²SCAN+rVV10": 0.37, "optB88-vdW": 0.34, "RPBE": 0.26, "range": "0.11 eV, 34% of their mean size (0.06 eV without RPBE)", "signs": "agree"}, "rates": {"about": "By transition-state theory, at kT/h over the highest in free energy of the top and the two sides, with no tunnelling, diffusion or count of equivalent paths. Where two fragments meet, a constant is per site, and is to be multiplied by both coverages. The adsorbate's atoms vibrate harmonically on a rigid slab, with imaginary modes and those under 50 cm⁻¹ raised to that, which understates the entropy of what is loosely bound.", "°C": [200, 300, 400], "forward": {"rev-vdW-DF2_zero_point_change_to_the_top_eV": -0.07, "rev-vdW-DF2_prefactor_over_the_top_at_300_°C_per_s": "7.8e+12", "log10_rate_constant_per_s": {"rev-vdW-DF2": [-3.6, -0.7, 1.4], "r²SCAN+rVV10": [-4.6, -1.5, 0.7], "optB88-vdW": [-3.2, -0.4, 1.7], "RPBE": [-3.7, -0.8, 1.3], "range": [1.4, 1.1, 1.0], "range_without_RPBE": [1.4, 1.1, 1.0]}}, "backward": {"rev-vdW-DF2_zero_point_change_to_the_top_eV": 0.01, "rev-vdW-DF2_prefactor_over_the_top_at_300_°C_per_s": "4.2e+12", "log10_rate_constant_per_s": {"rev-vdW-DF2": [-1.4, 1.1, 2.8], "r²SCAN+rVV10": [-1.8, 0.7, 2.5], "optB88-vdW": [-0.7, 1.6, 3.3], "RPBE": [-2.1, 0.5, 2.3], "range": [1.4, 1.1, 1.0], "range_without_RPBE": [1.1, 0.9, 0.8]}}, "from_the_gas": {"about": "Of an ideal gas that is trapped at every collision, and then either leaves or takes this step, on 15 sites a nm².", "collisions_per_site_and_s_at_10_Pa": [16000.0, 14000.0, 13000.0], "log10_chance_per_collision": {"rev-vdW-DF2": [0.0, 0.0, 0.0], "r²SCAN+rVV10": [0.0, 0.0, 0.0], "optB88-vdW": [0.0, 0.0, 0.0], "RPBE": [0.0, 0.0, 0.0], "range": [0.0, 0.0, 0.0], "range_without_RPBE": [0.0, 0.0, 0.0]}}}, "in_rev-vdW-DF2": {"apart": {"C2H2*": "C to 1 Al and 2 Co (×2)", "CH*": "C to 2 Al and 2 Co"}, "along_the_path": {"before": {"eV_against_the_top_on_the_structures_mesh": -1.08, "parting_C1–C3_Å": 1.41, "bonded": "C to 1 Al and 2 Co; C to 2 Al and 1 Co"}, "top": {"eV_against_the_top_on_the_structures_mesh": 0.0, "parting_C1–C3_Å": 2.11, "bonded": "C to 1 Al and 2 Co; C to 2 Al and 2 Co"}, "after": {"eV_against_the_top_on_the_structures_mesh": -0.27, "parting_C1–C3_Å": 2.78, "bonded": "C to 2 Al and 2 Co (×2)"}}, "at_the_top": {"bonds_to_the_slab_Å": {"C1–Co(s)": [1.85, 1.87], "C1–Al(s)": [2.21], "C3–Al(s)": [1.96, 1.99], "C3–Co(s)": [2.14, 2.29]}, "own_bonds_Å": {"C1–H2": 1.1, "C3–H4": 1.1}, "bader_charge_e": -1.96, "bader_charges_e": {"C1": -0.75, "H2": 0.07, "C3": -1.35, "H4": 0.06}, "work_function_eV": {"clean": 5.0, "with_it": 4.68}, "d_band_centre_of_the_bonded_atoms_when_clean_eV": -0.72, "largest_move_of_a_slab_atom_Å": 0.31, "wavenumbers_cm-1": "331i 237 439 472 551 595 711 722 850 890 3015 3029", "structure_Å": "C1 0.00 0.00 1.13; H2 0.02 -0.02 2.22; C3 -0.53 2.04 1.04; H4 -0.46 2.21 2.12; Al(s) -1.68 0.86 -0.01; Co(s) -0.54 -1.25 -0.13; Co(s) 0.96 1.03 -0.11; Al(s) 0.36 3.45 -0.05; Co(s) -2.09 3.24 -0.12"}}, "notes": ["No barrier was sought between the gas and its adsorbed state."], "run_times": ["a search for a fragment's poses with the learned potential PET-MAD (68 atoms): 142 s on 16 vCPUs (AMD EPYC).", "a search for a step's saddles with the learned potential PET-MAD (68 atoms): 741 s on 16 vCPUs (AMD EPYC).", "rev-vdW-DF2 search for a saddle and its ends in our DFT code, with the learned potential PET-MAD choosing the steps (68 atoms): 231 s on 16 vCPUs (AMD EPYC).", "rev-vdW-DF2 relaxation of a slab in our DFT code (64 atoms): 17 s on 16 vCPUs (AMD EPYC).", "rev-vdW-DF2 single point on a slab in our DFT code, with a search for lower electronic states, 3 runs (64 to 68 atoms): 11 to 593 s each on 16 vCPUs (AMD EPYC, Intel Xeon).", "r²SCAN+rVV10 single point on a slab in our DFT code, with a search for lower electronic states, 2 runs (64 to 68 atoms): 62 to 136 s each on 16 vCPUs (AMD EPYC).", "optB88-vdW single point on a slab in our DFT code, with a search for lower electronic states, 2 runs (64 to 68 atoms): 23 to 44 s each on 16 vCPUs (AMD EPYC).", "RPBE single point on a slab in our DFT code, with a search for lower electronic states, 2 runs (64 to 68 atoms): 15 to 33 s each on 16 vCPUs (AMD EPYC).", "searches for saddles and their ends with a learned potential, and not DFT (68 atoms): 18 s on one shared H100.", "rev-vdW-DF2 force constants of an adsorbate by finite differences in our DFT code (68 atoms): 238 s on 16 vCPUs (AMD EPYC)."]}